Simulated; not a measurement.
{"formula": "Ba2CoMnAl2F14", "space_group": "C2/c", "property": "magnetic ground state among collinear orders", "method": {"name": "r²SCAN+U (U = 2.3 eV on Co and 1.7 eV on Mn)", "program": "dft", "known_error": "On oxides and halides with a U in our tests, it told rightly whether a magnet has a net moment or is an antiferromagnet in 158 of 184, missed measured ordered moments by 0.3 μB on average, and gave an order to 10 of 11 that really have none. Its competing phases and elements may have used any of our builds. Put on one zero, their energies agreed within 0.13 meV per atom in nine of ten, but about one magnetic run in fifty ended in another state."}, "notes": ["The moments are spins alone, and a site's is that within a sphere whose radius is about 0.4 of its atom's shortest bond.", "In our tests on five chlorides and bromides, the gap in r²SCAN with a U was up to 1.5 eV too narrow. We have tested no fluoride, whose gap may be several eV too narrow."], "caution": "Some of these results are doubtful; see the notes after them.", "structure": {"cell": {"a": 13.656, "b": 5.175, "c": 14.365, "beta": 91.39}, "sites": [["Ba", "8f", 0.1904, 0.4613, 0.1198], ["Co", "4a", 0, 0, 0], ["Mn", "4e", 0, 0.9497, 0.25], ["Al", "8f", 0.1173, 0.5046, 0.3754], ["F", "8f", 0.0043, 0.4073, 0.6581], ["F", "8f", 0.0616, 0.0657, 0.126], ["F", "8f", 0.0799, 0.3222, 0.4756], ["F", "8f", 0.1199, 0.2281, 0.3003], ["F", "8f", 0.1222, 0.207, 0.952], ["F", "8f", 0.1607, 0.2895, 0.7818], ["F", "8f", 0.2418, 0.4507, 0.4139]], "relaxed_in": "r²SCAN+U (U = 2.3 eV on Co and 1.7 eV on Mn)", "starting_structure": "a calculated one from the Materials Project"}, "values": {"magnetic_order": "ferrimagnetic", "kind_of_order_is_decided_in_this_method": false, "net_moment_μB_per_formula_unit": 2.0, "magnetisation_T": 0.092, "site_moments_μB": {"Co": -2.64, "Mn": 4.24}, "list_of_orders": [{"order": "spins opposed in all of the Co–Mn pairs at 3.60 Å, all of the Co–Co pairs at 5.17 Å, none at 7.18 Å and half at 7.30 Å", "energy_meV_per_magnetic_atom": -6.1}, {"order": "spins opposed in all of the Co–Mn pairs at 3.60 Å, none of the Co–Co pairs at 5.17 Å, none at 7.18 Å and all at 7.30 Å", "energy_meV_per_magnetic_atom": -6.1}, {"order": "the ground state's order (spins opposed in all of the Co–Mn pairs at 3.60 Å, none of the Co–Co pairs at 5.17 Å, none at 7.18 Å and none at 7.30 Å)", "energy_meV_per_magnetic_atom": -6.1}, {"order": "parallel spins", "energy_meV_per_magnetic_atom": 0}]}, "ground_state": {"method": "r²SCAN+U", "program": "dft", "energy_above_hull_meV_per_atom": 0}, "notes_on_the_results": {"notes": ["By their coarse meshes of k-points, the list's energies can be several meV off.", "The magnetic order is undecided, since the lowest states are too close to rank with confidence. One of them has opposed spins and no net moment, and the values are for another. Spins are opposed in all of the Co–Mn pairs at 3.60 Å and in none of the Co–Co pairs at 5.17 Å.", "This is the lowest state found from 12 collinear starts. The list's distances and energies, per Co or Mn atom, are from rougher runs with fewer k-points, on the structure relaxed from parallel spins. With the full k-points, and relaxed only where that promised a gain, this state lies 6.1 meV per Co or Mn atom below parallel spins. Relaxing this order promised next to no gain, so its structure is the one to which the parallel start relaxed. The list leaves out further states, from −3.1 up.", "The electrons with a U may settle in several states, and this is the lowest that a search found in this cell."]}}